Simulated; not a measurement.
{"formula": "Pt7Ag6", "space_group": "R-3m", "property": "optical response and colour of a metal", "method": {"name": "r²SCAN", "program": "dft", "known_error": "In our tests on 21 metals, its reflectance near 633 nm missed the measured one by 4 percentage points in the median, but by 19 to 28 in copper, TiN and AuAl₂, and in an earlier test by 38 in VN."}, "notes": ["The spectrum is that of independent particles, without local fields or spin–orbit coupling. The free electrons' damping isn't calculated, but taken as 0.1 eV. The transitions between bands are smeared by 0.1 eV, and their lifetimes, which would smooth peaks and dips, are left out.", "A reflectance is a flat surface's at normal incidence, and the colour is that of its mirror reflection in daylight. They and ε are means over polarisations. The film is free-standing and has that mean ε, and the sunlight is AM1.5G. The sphere is far smaller than the wavelength, and a value for a range is a mean over photon energy.", "r²SCAN puts the filled d bands of Ag too high, so any transitions from them begin too low, in a true metal by some tenths of an eV.", "The lowest plasmon is taken as the first energy at which ε₁ rises through zero with an ε₂ under 2, or under 5 if that zero is sharp."], "structure": {"cell": {"a": 5.299, "c": 27.368}, "sites": [["Pt", "3a", 0, 0, 0], ["Pt", "18h", 0.1649, 0.8351, 0.7448], ["Ag", "6c", 0, 0, 0.1666], ["Ag", "6c", 0, 0, 0.3474], ["Ag", "6c", 0, 0, 0.45]], "relaxed_in": "r²SCAN", "starting_structure": "a calculated one from the Alexandria database"}, "values": {"unscreened_plasma_energy_of_free_electrons_eV": 4.46, "least_unscreened_plasma_energy_over_polarisations_eV": 2.41, "polarisation_of_plasmon_and_onset": "across c", "lowest_plasmon_eV": null, "interband_onset_eV": null, "reflectance_percent": {"450 nm": 55, "550 nm": 63, "633 nm": 65, "650 nm": 65}, "permittivity_at_633_nm": {"ε1": -9.5, "ε2": 20}, "interband_ε2": {"0.5 eV": 103, "0.75 eV": 62, "1 eV": 44, "1.25 eV": 39, "1.5 eV": 26, "2 eV": 19, "3 eV": 11, "5 eV": 5.1}, "plasmonic_quality_−ε1/ε2_at_633_nm": 0.48, "colour_CIELAB": {"L*": 83, "a*": 0, "b*": 7, "C*": 7}, "sunlight_absorbed_by_an_opaque_piece_percent": 32, "daylight_through_a_10_nm_film_percent": 26, "width_of_hyperbolic_range_eV": 0.0, "absorption_of_a_small_sphere_in_water_um2_per_um3": {"400 to 700 nm": 19, "700 to 1350 nm": 3.5}, "mean_interband_ε2_from_800_to_2500_nm": 50}, "ground_state": {"method": "r²SCAN", "program": "dft", "energy_above_hull_meV_per_atom": 66, "magnetic_order": "none"}, "notes_on_the_results": {"notes": ["The free electrons' plasma energy is 4.46 eV (5.2 across c and 2.4 along c). The plasmon is given for light polarised across c, where the crystal conducts best. That polarisation's ε₁ first rises through zero at 7.15 eV, but with an ε₂ of 3.1 that is too damped to count as a plasmon. With such a loss a zero counts only if its width is under a fifth of its energy, and this one's width is more than that energy. That polarisation has no plasmon up to 24 eV.", "For light polarised across c, the ε₂ of the transitions between bands is already over 1 at 0.3 eV, the lowest energy that is looked at, so no onset is given.", "At 633 nm, depending on the polarisation, it reflects 66% across c and 63% along c, a contrast of 3 points.", "The absorption of a small sphere of it in water has no strong, clear peak between 0.5 and 5 eV, but rises to 95 μm² per μm³ by 5 eV. The sphere's plasmon needs ε₁ near −3.5 and a small ε₂.", "From 0.3 eV, the lowest energy that is looked at, to 1.32 eV, ε₁ is negative for one polarisation and positive for another. But to count as hyperbolic it has to be larger in size than ε₂ in both, and no such range is 0.05 eV wide. Within that stretch it comes nearest at 1.04 eV, where ε is −44 + 46i across c and 30 + 40i along c."]}, "run_times": {"this_property": ["r²SCAN single point with independent-particle optics (13 atoms, 256 k-points, 223 bands, k·p interpolation between the k-points): 4.7 min on 4 vCPUs (Intel Xeon)."]}}